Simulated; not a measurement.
{"formula": "C9H14Cl6N2O4", "space_group": "P2_1", "property": "electric field gradients and quadrupole couplings", "method": {"name": "r²SCAN+rVV10", "program": "dft", "known_error": "In our tests on 74 crystals, 83 quadrupole couplings of various elements lay typically 10% from the measured ones, and within 25% four times in five, though small ones can be far off."}, "notes": ["The gradients are for atoms at rest. Vzz is the tensor's principal value of largest size. A coupling is the size of eQVzz/h, for the isotope's tabulated quadrupole moment Q (Stone, IAEA, INDC(NDS)-0833, 2021). A site's number counts its element's sites in the structure's order.", "Our tests had no ²H, and no ¹⁴N in a molecule. Where water or a CH₃, NH₃ or NH₄ group turns, a measured coupling is an average, and can be far smaller.", "The remaining notes are on the crystal's structure and ground state.", "In a crystal of molecules, the gap in r²SCAN+rVV10 was typically 35 to 45% narrower than by G₀W₀ in our tests."], "caution": "Some of these results are doubtful; see the notes after them.", "structure": {"cell": {"a": 6.284, "b": 18.909, "c": 6.79, "beta": 96.23}, "sites": [["C", "2a", 0.1306, 0, 0.153], ["C", "2a", 0.148, 0.5283, 0.3453], ["C", "2a", 0.1458, 0.65, 0.2216], ["C", "2a", 0.2475, 0.9302, 0.2377], ["C", "2a", 0.2563, 0.2232, 0.3173], ["C", "2a", 0.3504, 0.6353, 0.1301], ["C", "2a", 0.354, 0.5128, 0.2574], ["C", "2a", 0.364, 0.4357, 0.2026], ["C", "2a", 0.3622, 0.149, 0.3725], ["H", "2a", -0.0128, 0.6123, 0.4563], ["H", "2a", 0.0053, 0.6386, 0.117], ["H", "2a", 0.0083, 0.5155, 0.2413], ["H", "2a", 0.1412, 0.4982, 0.4808], ["H", "2a", 0.1408, 0.7052, 0.268], ["H", "2a", 0.2365, 0.4219, 0.087], ["H", "2a", 0.2559, 0.6162, 0.509], ["H", "2a", 0.2418, 0.5452, -0.0313], ["H", "2a", 0.3452, 0.4037, 0.3329], ["H", "2a", 0.3552, 0.6655, 0.9944], ["H", "2a", 0.4917, 0.6482, 0.2318], ["H", "2a", 0.4911, 0.5279, 0.3624], ["H", "2a", 0.5092, 0.5494, 0.02], ["H", "2a", 0.5172, 0.4222, 0.1519], ["O", "2a", 0.0531, 0.5087, 0.7991], ["O", "2a", 0.2285, 0.0359, 0.0387], ["O", "2a", 0.2621, 0.1099, 0.4774], ["O", "2a", 0.4572, 0.6403, 0.6824], ["N", "2a", 0.1327, 0.6041, 0.3977], ["N", "2a", 0.3654, 0.5591, 0.0788], ["Cl", "2a", 0.0285, 0.7193, 0.7174], ["Cl", "2a", 0.1631, 0.9017, 0.4654], ["Cl", "2a", 0.1759, 0.8627, 0.0546], ["Cl", "2a", 0.3371, 0.2778, 0.529], ["Cl", "2a", 0.3473, 0.2608, 0.1028], ["Cl", "2a", 0.4711, 0.4412, 0.7331]], "relaxed_in": "r²SCAN+rVV10", "starting_structure": "a measured one from the Crystallography Open Database"}, "values": {"sites": {"C1": {"Vzz_1e21_V_per_m2": 3.02, "asymmetry": 0.38}, "C2": {"Vzz_1e21_V_per_m2": 3.66, "asymmetry": 0.37}, "C3": {"Vzz_1e21_V_per_m2": 3.4, "asymmetry": 0.33}, "C4": {"Vzz_1e21_V_per_m2": -3.32, "asymmetry": 0.11}, "C5": {"Vzz_1e21_V_per_m2": -3.36, "asymmetry": 0.06}, "C6": {"Vzz_1e21_V_per_m2": 3.57, "asymmetry": 0.42}, "C7": {"Vzz_1e21_V_per_m2": 3.68, "asymmetry": 0.3}, "C8": {"Vzz_1e21_V_per_m2": 1.12, "asymmetry": 0.12}, "C9": {"Vzz_1e21_V_per_m2": 3.07, "asymmetry": 0.36}, "H1": {"Vzz_1e21_V_per_m2": 2.14, "asymmetry": 0.04, "isotope": "2H", "quadrupole_coupling_size_MHz": 0.148, "highest_NQR_line_MHz": 0.112}, "H2": {"Vzz_1e21_V_per_m2": 2.59, "asymmetry": 0.06, "isotope": "2H", "quadrupole_coupling_size_MHz": 0.179, "highest_NQR_line_MHz": 0.137}, "H3": {"Vzz_1e21_V_per_m2": 2.58, "asymmetry": 0.07, "isotope": "2H", "quadrupole_coupling_size_MHz": 0.178, "highest_NQR_line_MHz": 0.137}, "H4": {"Vzz_1e21_V_per_m2": 2.64, "asymmetry": 0.06, "isotope": "2H", "quadrupole_coupling_size_MHz": 0.182, "highest_NQR_line_MHz": 0.139}, "H5": {"Vzz_1e21_V_per_m2": 2.68, "asymmetry": 0.06, "isotope": "2H", "quadrupole_coupling_size_MHz": 0.185, "highest_NQR_line_MHz": 0.142}, "H6": {"Vzz_1e21_V_per_m2": 2.77, "asymmetry": 0.04, "isotope": "2H", "quadrupole_coupling_size_MHz": 0.191, "highest_NQR_line_MHz": 0.145}, "H7": {"Vzz_1e21_V_per_m2": 2.2, "asymmetry": 0.03, "isotope": "2H", "quadrupole_coupling_size_MHz": 0.152, "highest_NQR_line_MHz": 0.115}, "H8": {"Vzz_1e21_V_per_m2": 2.09, "asymmetry": 0.03, "isotope": "2H", "quadrupole_coupling_size_MHz": 0.145, "highest_NQR_line_MHz": 0.11}, "H9": {"Vzz_1e21_V_per_m2": 2.8, "asymmetry": 0.04, "isotope": "2H", "quadrupole_coupling_size_MHz": 0.193, "highest_NQR_line_MHz": 0.147}, "H10": {"Vzz_1e21_V_per_m2": 2.66, "asymmetry": 0.05, "isotope": "2H", "quadrupole_coupling_size_MHz": 0.184, "highest_NQR_line_MHz": 0.14}, "H11": {"Vzz_1e21_V_per_m2": 2.63, "asymmetry": 0.06, "isotope": "2H", "quadrupole_coupling_size_MHz": 0.182, "highest_NQR_line_MHz": 0.139}, "H12": {"Vzz_1e21_V_per_m2": 2.48, "asymmetry": 0.05, "isotope": "2H", "quadrupole_coupling_size_MHz": 0.172, "highest_NQR_line_MHz": 0.131}, "H13": {"Vzz_1e21_V_per_m2": 2.34, "asymmetry": 0.04, "isotope": "2H", "quadrupole_coupling_size_MHz": 0.162, "highest_NQR_line_MHz": 0.123}, "H14": {"Vzz_1e21_V_per_m2": 2.82, "asymmetry": 0.03, "isotope": "2H", "quadrupole_coupling_size_MHz": 0.195, "highest_NQR_line_MHz": 0.148}, "O1": {"Vzz_1e21_V_per_m2": -12.4, "asymmetry": 0.55, "isotope": "17O", "quadrupole_coupling_size_MHz": 7.69, "highest_NQR_line_MHz": 2.19}, "O2": {"Vzz_1e21_V_per_m2": -12.6, "asymmetry": 0.57, "isotope": "17O", "quadrupole_coupling_size_MHz": 7.81, "highest_NQR_line_MHz": 2.22}, "O3": {"Vzz_1e21_V_per_m2": -12.3, "asymmetry": 0.59, "isotope": "17O", "quadrupole_coupling_size_MHz": 7.59, "highest_NQR_line_MHz": 2.15}, "O4": {"Vzz_1e21_V_per_m2": -13.1, "asymmetry": 0.48, "isotope": "17O", "quadrupole_coupling_size_MHz": 8.1, "highest_NQR_line_MHz": 2.33}, "N1": {"Vzz_1e21_V_per_m2": -2.97, "asymmetry": 0.9, "isotope": "14N", "quadrupole_coupling_size_MHz": 1.47, "highest_NQR_line_MHz": 1.43}, "N2": {"Vzz_1e21_V_per_m2": -2.72, "asymmetry": 0.84, "isotope": "14N", "quadrupole_coupling_size_MHz": 1.35, "highest_NQR_line_MHz": 1.29}, "Cl1": {"Vzz_1e21_V_per_m2": 38.1, "asymmetry": 0.03, "Vzz_axis": "towards a neighbouring C", "isotope": "35Cl", "quadrupole_coupling_size_MHz": 75.3, "highest_NQR_line_MHz": 37.6}, "Cl2": {"Vzz_1e21_V_per_m2": 38.9, "asymmetry": 0.04, "Vzz_axis": "towards a neighbouring C", "isotope": "35Cl", "quadrupole_coupling_size_MHz": 76.9, "highest_NQR_line_MHz": 38.5}, "Cl3": {"Vzz_1e21_V_per_m2": 37.8, "asymmetry": 0.04, "Vzz_axis": "towards a neighbouring C", "isotope": "35Cl", "quadrupole_coupling_size_MHz": 74.8, "highest_NQR_line_MHz": 37.4}, "Cl4": {"Vzz_1e21_V_per_m2": 38.3, "asymmetry": 0.02, "Vzz_axis": "towards a neighbouring C", "isotope": "35Cl", "quadrupole_coupling_size_MHz": 75.7, "highest_NQR_line_MHz": 37.9}, "Cl5": {"Vzz_1e21_V_per_m2": 39.0, "asymmetry": 0.05, "Vzz_axis": "towards a neighbouring C", "isotope": "35Cl", "quadrupole_coupling_size_MHz": 77.0, "highest_NQR_line_MHz": 38.5}, "Cl6": {"Vzz_1e21_V_per_m2": 38.5, "asymmetry": 0.05, "Vzz_axis": "towards a neighbouring C", "isotope": "35Cl", "quadrupole_coupling_size_MHz": 76.0, "highest_NQR_line_MHz": 38.0}}}, "ground_state": {"method": "r²SCAN+rVV10", "program": "dft", "energy_above_hull_meV_per_atom": 232, "magnetic_order": "none"}, "notes_on_the_results": {"notes": ["By Löwdin's projections, Cl2's p orbital along the axis of Vzz holds 1.24 electrons, and the two across it 1.94 each on average; Cl5's p orbital along the axis of Vzz holds 1.23 electrons, and the two across it 1.94 each on average; Cl6's p orbital along the axis of Vzz holds 1.23 electrons, and the two across it 1.93 each on average. These counts move charge from anions to cations, so they compare only between sites with like neighbours, and to about 0.03 electron. In our tests such counts followed large changes of a gradient, but not always those of about 10%.", "Where the asymmetry is near 1, Vzz's sign and axis say little.", "The remaining notes are on the crystal's structure and ground state.", "Its volume ends 8% smaller than in the measured structure from which it began. The calculation leaves out thermal and zero-point expansion."]}, "run_times": {"this_property": ["r²SCAN+rVV10 single point with electric field gradients (70 atoms, 60 k-points): 97 s on 16 vCPUs (Intel Xeon).", "r²SCAN+rVV10 single point (70 atoms, 60 k-points): 85 s on 16 vCPUs (Intel Xeon).", "Together these used 49 vCPU-minutes."]}}